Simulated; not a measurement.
{"material": "Y₂C on InAlAs₂(001)", "family": "metallic compounds on III–V and II–VI semiconductors", "design": {"semiconductor": "InAlAs2", "face": "(001)", "contact": "Y2C"}, "name": "Y₂C on InAlAs₂(001)", "semiconductor": "InAlAs2", "semiconductor_face": "(001)", "contact": "Y2C", "contact_structure": "relaxed from COD 1531888", "contact_space_group": "R-3m", "spin": "none, so any magnetic order is left out", "terminating_element": null, "segregated_element": null, "method": "Periodic cells of alternating semiconductor and contact, each with two interfaces and its own orientation of the contact, which takes the strain. The learned potential PET-MAD chose each cell's endings and arrangement. Our DFT code then relaxed all but the semiconductor's middle in r²SCAN (PAW, 480 eV). A barrier joins r²SCAN's Fermi level to the bulk's HSE06 band edges through the electrostatic potential in that middle, with spin–orbit coupling in the valence edge. It and the interface energy are means of the cell's two interfaces. The interface energy is against the bulk semiconductor and the strained contact, whose strain energy is the learned potential's, at the chemical potentials given, which are in the middle of any range that is left free, and against the pure element for any added atoms. That with no reservoir has each cell at the potentials that favour it least, of those that the two crystals allow with the difference between the two mixed elements held as given. A relaxation has settled once its forces are under 0.12 eV/Å and the next step promises under 0.03 eV, or once they are under 0.35 eV/Å and two steps have gained under 0.03 eV.", "check_against_measurements": {"summary": "This method failed its comparison with measurements on such contacts. Against 47 published barriers of cleanly laid contacts on III–V crystals, nearly all pure metals and two on an antimony-covered face, it was 0.30 eV off (root mean square), and 0.19 eV too low on average. The difference between two contacts on one crystal was 0.22 eV off, which is worse than the 0.17 eV of predicting none, though the difference between two semiconductors under one metal did beat that. These compounds, the ordered alloys and interface energies are unchecked. So these values are this method's, and aren't known to be a real contact's.", "properties": {}}, "notes": ["arsenic's chemical potential is against its layers as r²SCAN relaxed them, which lie much further apart than in grey arsenic", "every interface is clean and at 0 K; the search lets the outer 3 to 4 Å of each crystal mix, which for a reactive metal can take up most or all of the contact, as that may be only 11 Å thick", "the search is short and can miss the lowest arrangement, and the barriers have no image lowering or band bending", "the k-mesh is shifted to leave out the zone's centre, so states at a band's very edge aren't sampled; a negative barrier means that the Fermi level lies in the band, and its size is rough", "VASP supplied the band edges' small steps from the k-mesh to the true extrema, and the spin–orbit shift", "the two mixed elements' chemical potentials differ as the energies of formation of InAs and AlAs do, or as nearly as the contact allows", "InAlAs₂ is an ordered crystal, which stands for the alloy with equal parts"], "caution": "Some of these results are doubtful; see the notes after them.", "electron_barrier_eV": 0.01, "hole_barrier_eV": 1.35, "hse06_band_gap_eV": 1.36, "interface_energy_J_per_m2": -1.87, "interface_energy_with_no_reservoir_J_per_m2": -1.2, "values_are": "means over the cells", "cells_without_a_result": 0, "barrier_standard_error_eV": 0.14, "barrier_standard_error_is": "from the 0.14 eV by which such a contact's cells usually scatter", "chemical_potentials_against_the_elements_eV": {"In": -0.37, "Al": -0.85, "As": -0.37, "Y": -0.35, "C": -0.71}, "cells": [{"contact_face": "(0001)", "contact_strains_percent": [-2.5, -6.2], "area_angstrom2": 51.8, "formula": "C10Al12As27In11Y28", "electron_barrier_eV": 0.01, "hole_barrier_eV": 1.35, "interface_energy_J_per_m2": -1.87, "rough_electron_barriers_at_the_semiconductors_upper_and_lower_faces_from_the_field_in_its_middle_eV": [-0.11, 0.13], "k_mesh": [6, 4, 1], "largest_force_eV_per_angstrom": 0.096, "relaxation_settled": true, "thickest_mixed_layer_angstrom": 3.5, "contact_atoms": 38, "contact_atoms_over_3.6_angstrom_from_the_semiconductors": 20, "structure_from_the_learned_potential": {"lattice_angstrom": [[4.156, 4.156, 0.0], [-8.311, 4.156, 0.0], [3.853, -1.226, 39.796]], "species": ["As", "As", "As", "Y", "Y", "Y", "In", "Y", "Y", "As", "As", "As", "In", "Al", "Al", "Al", "As", "As", "As", "In", "In", "In", "As", "As", "As", "Al", "Al", "Al", "As", "As", "As", "In", "In", "In", "As", "As", "As", "Al", "Al", "Al", "As", "As", "As", "In", "In", "In", "As", "As", "As", "Al", "Al", "Al", "Y", "Y", "Y", "As", "As", "As", "Y", "Y", "Y", "Y", "Y", "C", "C", "C", "C", "C", "Y", "Y", "Y", "Y", "Y", "Y", "Y", "Y", "Y", "Y", "C", "C", "C", "C", "C", "Y", "Y", "Y", "Y", "Y"], "cartesian_positions_angstrom": [[-6.145, 4.371, -13.342], [2.03, 4.282, -12.77], [-2.052, 4.076, -12.81], [0.121, 2.099, -12.091], [-4.13, 6.32, -12.583], [-4.332, 2.244, -11.999], [-5.555, 5.0, -10.278], [2.3, 4.078, -9.844], [-2.172, 4.232, -9.808], [-0.037, 2.254, -9.002], [-2.832, 7.075, -10.337], [-3.961, 1.831, -8.978], [-4.075, 6.268, -8.21], [-4.168, 3.77, -7.327], [-0.027, 0.372, -7.24], [0.023, 4.133, -7.315], [-6.225, 4.146, -5.963], [2.058, 4.202, -5.906], [-2.074, 4.11, -5.956], [-2.078, 6.233, -4.298], [-6.233, 6.233, -4.298], [-2.078, 2.078, -4.298], [-4.156, 2.078, -2.695], [-4.156, 6.233, -2.695], [0.0, 2.078, -2.695], [-4.156, 4.156, -1.348], [0.0, 0.0, -1.348], [0.0, 4.156, -1.348], [-6.233, 4.156, 0.0], [2.078, 4.156, 0.0], [-2.078, 4.156, 0.0], [-2.078, 6.233, 1.603], [-6.233, 6.233, 1.603], [-2.078, 2.078, 1.603], [-4.156, 2.078, 3.206], [-4.156, 6.233, 3.206], [0.0, 2.078, 3.206], [-4.156, 4.156, 4.554], [0.0, 0.0, 4.554], [0.0, 4.156, 4.554], [-6.236, 4.134, 5.931], [2.084, 4.162, 5.954], [-2.08, 4.146, 5.929], [-6.198, 6.207, 7.499], [-2.06, 6.214, 7.512], [-2.044, 2.1, 7.543], [-4.138, 6.158, 9.25], [-4.165, 2.066, 9.252], [0.077, 2.146, 9.262], [3.756, 4.157, 10.336], [0.893, 4.207, 10.423], [-3.338, 4.101, 10.458], [-1.619, 6.212, 11.797], [-5.865, 6.077, 11.908], [-1.619, 2.2, 12.033], [-7.876, 4.06, 12.685], [0.405, 4.224, 12.831], [-3.924, 4.048, 12.89], [-2.682, 5.22, 15.255], [-3.516, 1.933, 15.214], [3.101, 3.611, 15.239], [-5.998, 4.38, 15.203], [-0.141, 2.712, 15.286], [-4.602, 5.806, 16.588], [-1.278, 6.64, 16.606], [1.204, 4.144, 16.649], [0.384, 0.794, 16.635], [-2.106, 3.321, 16.62], [-0.713, 4.71, 17.992], [-1.554, 1.381, 18.003], [-3.211, 7.189, 17.985], [-4.045, 3.875, 17.985], [1.789, 2.192, 17.997], [-4.646, 5.833, 21.58], [-1.355, 6.662, 21.543], [1.176, 4.126, 21.537], [0.354, 0.827, 21.58], [-2.16, 3.322, 21.503], [1.744, 2.23, 22.959], [-3.254, 7.227, 22.976], [-0.785, 4.698, 22.874], [-1.585, 1.38, 22.893], [-4.107, 3.907, 22.9], [-2.667, 5.265, 24.319], [-3.508, 1.984, 24.156], [3.107, 3.594, 24.351], [-6.039, 4.45, 24.366], [-0.213, 2.798, 24.311]]}, "structure_relaxed_in_r2scan": {"lattice_angstrom": [[4.156, 4.156, 0.0], [-8.311, 4.156, 0.0], [3.799, -1.309, 39.72]], "species": ["As", "As", "As", "Y", "Y", "Y", "In", "Y", "Y", "As", "As", "As", "In", "Al", "Al", "Al", "As", "As", "As", "In", "In", "In", "As", "As", "As", "Al", "Al", "Al", "As", "As", "As", "In", "In", "In", "As", "As", "As", "Al", "Al", "Al", "As", "As", "As", "In", "In", "In", "As", "As", "As", "Al", "Al", "Al", "Y", "Y", "Y", "As", "As", "As", "Y", "Y", "Y", "Y", "Y", "C", "C", "C", "C", "C", "Y", "Y", "Y", "Y", "Y", "Y", "Y", "Y", "Y", "Y", "C", "C", "C", "C", "C", "Y", "Y", "Y", "Y", "Y"], "cartesian_positions_angstrom": [[-6.105, 4.363, -13.323], [2.024, 4.239, -12.811], [-2.049, 3.974, -12.903], [0.2, 1.997, -11.996], [-4.103, 6.311, -12.544], [-4.32, 2.24, -11.966], [-5.411, 4.933, -10.284], [2.292, 4.04, -9.842], [-2.196, 4.216, -9.848], [-0.089, 2.274, -8.968], [-2.898, 7.124, -10.258], [-3.955, 1.815, -8.991], [-4.076, 6.266, -8.108], [-4.178, 3.738, -7.322], [-0.046, 0.417, -7.218], [-0.003, 4.133, -7.34], [-6.244, 4.15, -5.947], [2.024, 4.198, -5.894], [-2.086, 4.12, -5.944], [-2.078, 6.233, -4.298], [-6.233, 6.233, -4.298], [-2.078, 2.078, -4.298], [-4.156, 2.078, -2.695], [-4.156, 6.233, -2.695], [0.0, 2.078, -2.695], [-4.156, 4.156, -1.348], [0.0, 0.0, -1.348], [0.0, 4.156, -1.348], [-6.233, 4.156, 0.0], [2.078, 4.156, 0.0], [-2.078, 4.156, 0.0], [-2.078, 6.233, 1.603], [-6.233, 6.233, 1.603], [-2.078, 2.078, 1.603], [-4.156, 2.078, 3.206], [-4.156, 6.233, 3.206], [0.0, 2.078, 3.206], [-4.156, 4.156, 4.554], [0.0, 0.0, 4.554], [0.0, 4.156, 4.554], [-6.241, 4.14, 5.89], [2.084, 4.166, 5.935], [-2.087, 4.151, 5.906], [-6.177, 6.194, 7.516], [-2.049, 6.23, 7.53], [-2.037, 2.11, 7.573], [-4.141, 6.123, 9.272], [-4.168, 2.108, 9.288], [0.103, 2.176, 9.279], [3.759, 4.165, 10.283], [0.966, 4.249, 10.388], [-3.212, 4.084, 10.456], [-1.538, 6.177, 11.881], [-5.837, 6.106, 11.981], [-1.576, 2.171, 12.119], [-7.842, 4.059, 12.65], [0.512, 4.178, 12.833], [-3.884, 4.053, 12.899], [-2.687, 5.232, 15.277], [-3.536, 1.944, 15.213], [3.085, 3.635, 15.231], [-5.998, 4.378, 15.205], [-0.14, 2.726, 15.304], [-4.607, 5.834, 16.592], [-1.266, 6.663, 16.635], [1.196, 4.161, 16.65], [0.382, 0.801, 16.632], [-2.095, 3.338, 16.638], [-0.723, 4.73, 18.006], [-1.563, 1.397, 17.996], [-3.225, 7.194, 17.982], [-4.05, 3.886, 17.978], [1.782, 2.202, 17.988], [-4.652, 5.817, 21.547], [-1.351, 6.649, 21.484], [1.16, 4.132, 21.469], [0.34, 0.822, 21.537], [-2.174, 3.314, 21.47], [1.729, 2.233, 22.888], [-3.256, 7.219, 22.919], [-0.803, 4.683, 22.787], [-1.605, 1.355, 22.857], [-4.146, 3.898, 22.89], [-2.648, 5.264, 24.282], [-3.527, 1.969, 24.103], [3.105, 3.578, 24.274], [-6.072, 4.471, 24.312], [-0.212, 2.807, 24.266]]}}], "notes_on_the_results": {"notes": ["in cell 1 the two interfaces together are rich in the semiconductor's anions, as the search could choose among a face's endings and add atoms; a real contact with fewer to draw on could have another barrier", "at electron barriers under 0.08 eV the Fermi level is inside r²SCAN's own conduction band, whose electrons may hold the barrier up", "in its cell the two crystals have mixed, so the interface isn't abrupt: the barrier there is that of the mixed layer found, and not of the contact's own crystal and face, and the interface energy includes the heat of that reaction, as far as this thin cell and short search let it go", "the search could add or remove atoms at the chemical potentials given, as if from a reservoir, and the interface energy includes what that gained; had the two crystals been their only source, with pure elements left over or the alloy's proportions shifted, the same cells would give −1.20 J/m², or less if those elements reacted in turn", "along (001) this ordered alloy is a stack of pure planes, and the search tried only three of each face's four endings, so which parent compound's layer meets the contact, and a surplus of up to a plane, may come from that limit or from only a slight preference"]}, "run_times": ["structure search with the learned potential PET-MAD (88 atoms): 362 s on 16 vCPUs (AMD EPYC).", "r²SCAN relaxation in our DFT code (88 atoms): 65 s on 16 vCPUs (AMD EPYC).", "r²SCAN single point in our DFT code (88 atoms): 315 s on 16 vCPUs (AMD EPYC)."]}